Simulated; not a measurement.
{"formula": "BaSrSi4O4N4", "space_group": "P1", "property": "electric field gradients and quadrupole couplings", "method": {"name": "r²SCAN", "program": "dft", "known_error": "In our tests on 74 crystals, 83 quadrupole couplings of various elements lay typically 10% from the measured ones, and within 25% four times in five, though small ones can be far off."}, "notes": ["The gradients are for atoms at rest. Vzz is the tensor's principal value of largest size. A coupling is the size of eQVzz/h, for the isotope's tabulated quadrupole moment Q (Stone, IAEA, INDC(NDS)-0833, 2021). A site's number counts its element's sites in the structure's order.", "The remaining notes are on the crystal's structure and ground state.", "The gap in r²SCAN is typically 20 to 30% too narrow, by our tests."], "structure": {"cell": {"a": 7.294, "b": 7.283, "c": 7.281, "alpha": 82.16, "beta": 80.98, "gamma": 81.03}, "sites": [["Ba", "1a", 0, 0, 0], ["Ba", "1a", 0.1111, 0.9918, 0.474], ["Sr", "1a", 0.1237, 0.47, 0.9653], ["Sr", "1a", 0.9845, 0.5264, 0.5078], ["Si", "1a", 0.4462, 0.6519, 0.2044], ["Si", "1a", 0.4553, 0.1535, 0.7071], ["Si", "1a", 0.4552, 0.5555, 0.606], ["Si", "1a", 0.4639, 0.0611, 0.1043], ["Si", "1a", 0.6446, 0.878, 0.4262], ["Si", "1a", 0.656, 0.3803, 0.9258], ["Si", "1a", 0.6578, 0.7761, 0.8298], ["Si", "1a", 0.661, 0.2815, 0.3327], ["O", "1a", 0.2266, 0.668, 0.1828], ["O", "1a", 0.2336, 0.1782, 0.6967], ["O", "1a", 0.2369, 0.6387, 0.6439], ["O", "1a", 0.2502, 0.1606, 0.1336], ["O", "1a", 0.8608, 0.8371, 0.3371], ["O", "1a", 0.8718, 0.3526, 0.8314], ["O", "1a", 0.8796, 0.3053, 0.3195], ["O", "1a", 0.8802, 0.7854, 0.7993], ["N", "1a", 0.493, 0.8643, 0.2671], ["N", "1a", 0.5046, 0.3628, 0.768], ["N", "1a", 0.5114, 0.4837, 0.384], ["N", "1a", 0.5216, 0.9839, 0.8848], ["N", "1a", 0.5946, 0.1, 0.4995], ["N", "1a", 0.5939, 0.5999, 1.0015], ["N", "1a", 0.601, 0.7184, 0.6216], ["N", "1a", 0.6201, 0.2155, 0.1205]], "relaxed_in": "r²SCAN", "starting_structure": "a calculated one from the Alexandria database"}, "values": {"sites": {"Ba1": {"Vzz_1e21_V_per_m2": 11.4, "asymmetry": 0.72, "isotope": "137Ba", "quadrupole_coupling_size_MHz": 64.9, "highest_NQR_line_MHz": 35.2}, "Ba2": {"Vzz_1e21_V_per_m2": 11.8, "asymmetry": 0.41, "isotope": "137Ba", "quadrupole_coupling_size_MHz": 67.1, "highest_NQR_line_MHz": 34.5}, "Sr1": {"Vzz_1e21_V_per_m2": 7.56, "asymmetry": 0.57, "isotope": "87Sr", "quadrupole_coupling_size_MHz": 55.8, "highest_NQR_line_MHz": 9.04}, "Sr2": {"Vzz_1e21_V_per_m2": 7.68, "asymmetry": 0.47, "isotope": "87Sr", "quadrupole_coupling_size_MHz": 56.7, "highest_NQR_line_MHz": 9.27}, "Si1": {"Vzz_1e21_V_per_m2": -2.32, "asymmetry": 0.6}, "Si2": {"Vzz_1e21_V_per_m2": -2.21, "asymmetry": 0.4}, "Si3": {"Vzz_1e21_V_per_m2": -1.91, "asymmetry": 0.06}, "Si4": {"Vzz_1e21_V_per_m2": -1.89, "asymmetry": 0.25}, "Si5": {"Vzz_1e21_V_per_m2": -1.85, "asymmetry": 0.16}, "Si6": {"Vzz_1e21_V_per_m2": -1.92, "asymmetry": 0.09}, "Si7": {"Vzz_1e21_V_per_m2": -2.25, "asymmetry": 0.42}, "Si8": {"Vzz_1e21_V_per_m2": -2.25, "asymmetry": 0.59}, "O1": {"Vzz_1e21_V_per_m2": 3.83, "asymmetry": 0.24, "isotope": "17O", "quadrupole_coupling_size_MHz": 2.37, "highest_NQR_line_MHz": 0.704}, "O2": {"Vzz_1e21_V_per_m2": 3.63, "asymmetry": 0.45, "isotope": "17O", "quadrupole_coupling_size_MHz": 2.25, "highest_NQR_line_MHz": 0.65}, "O3": {"Vzz_1e21_V_per_m2": 3.05, "asymmetry": 0.29, "isotope": "17O", "quadrupole_coupling_size_MHz": 1.89, "highest_NQR_line_MHz": 0.557}, "O4": {"Vzz_1e21_V_per_m2": 3.46, "asymmetry": 0.21, "isotope": "17O", "quadrupole_coupling_size_MHz": 2.14, "highest_NQR_line_MHz": 0.637}, "O5": {"Vzz_1e21_V_per_m2": 3.23, "asymmetry": 0.31, "isotope": "17O", "quadrupole_coupling_size_MHz": 2.0, "highest_NQR_line_MHz": 0.589}, "O6": {"Vzz_1e21_V_per_m2": 3.28, "asymmetry": 0.21, "isotope": "17O", "quadrupole_coupling_size_MHz": 2.03, "highest_NQR_line_MHz": 0.603}, "O7": {"Vzz_1e21_V_per_m2": 3.87, "asymmetry": 0.32, "isotope": "17O", "quadrupole_coupling_size_MHz": 2.39, "highest_NQR_line_MHz": 0.704}, "O8": {"Vzz_1e21_V_per_m2": 3.55, "asymmetry": 0.47, "isotope": "17O", "quadrupole_coupling_size_MHz": 2.2, "highest_NQR_line_MHz": 0.633}, "N1": {"Vzz_1e21_V_per_m2": -3.59, "asymmetry": 0.23, "Vzz_axis": "at 82° to its shortest bond (to Si)", "isotope": "14N", "quadrupole_coupling_size_MHz": 1.78, "highest_NQR_line_MHz": 1.43}, "N2": {"Vzz_1e21_V_per_m2": -3.37, "asymmetry": 0.19, "Vzz_axis": "at 87° to its shortest bond (to Si)", "isotope": "14N", "quadrupole_coupling_size_MHz": 1.67, "highest_NQR_line_MHz": 1.33}, "N3": {"Vzz_1e21_V_per_m2": -4.08, "asymmetry": 0.13, "Vzz_axis": "at 84° to its shortest bond (to Si)", "isotope": "14N", "quadrupole_coupling_size_MHz": 2.02, "highest_NQR_line_MHz": 1.58}, "N4": {"Vzz_1e21_V_per_m2": -3.69, "asymmetry": 0.19, "Vzz_axis": "at 84° to its shortest bond (to Si)", "isotope": "14N", "quadrupole_coupling_size_MHz": 1.82, "highest_NQR_line_MHz": 1.46}, "N5": {"Vzz_1e21_V_per_m2": -3.84, "asymmetry": 0.12, "Vzz_axis": "at 83° to its shortest bond (to Si)", "isotope": "14N", "quadrupole_coupling_size_MHz": 1.9, "highest_NQR_line_MHz": 1.48}, "N6": {"Vzz_1e21_V_per_m2": -3.92, "asymmetry": 0.2, "Vzz_axis": "at 85° to its shortest bond (to Si)", "isotope": "14N", "quadrupole_coupling_size_MHz": 1.94, "highest_NQR_line_MHz": 1.55}, "N7": {"Vzz_1e21_V_per_m2": -3.33, "asymmetry": 0.16, "Vzz_axis": "at 89° to its shortest bond (to Si)", "isotope": "14N", "quadrupole_coupling_size_MHz": 1.65, "highest_NQR_line_MHz": 1.3}, "N8": {"Vzz_1e21_V_per_m2": -3.61, "asymmetry": 0.15, "Vzz_axis": "at 85° to its shortest bond (to Si)", "isotope": "14N", "quadrupole_coupling_size_MHz": 1.78, "highest_NQR_line_MHz": 1.4}}}, "ground_state": {"method": "r²SCAN", "program": "dft", "energy_above_hull_meV_per_atom": 2, "magnetic_order": "none"}, "notes_on_the_results": {"notes": ["By Löwdin's projections, N3's p orbital along the axis of Vzz holds 1.69 electrons, and the two across it 1.47 each on average; N5's p orbital along the axis of Vzz holds 1.69 electrons, and the two across it 1.47 each on average; N6's p orbital along the axis of Vzz holds 1.69 electrons, and the two across it 1.47 each on average. These counts move charge from anions to cations, so they compare only between sites with like neighbours, and to about 0.03 electron. In our tests such counts followed large changes of a gradient, but not always those of about 10%."]}, "run_times": {"this_property": ["r²SCAN single point with electric field gradients (28 atoms, 120 k-points): 28 s on 16 vCPUs (AMD EPYC).", "r²SCAN single point (28 atoms, 120 k-points): 35 s on 16 vCPUs (AMD EPYC).", "Together these used 17 vCPU-minutes."]}}